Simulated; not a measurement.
{"formula": "Tl3CoBr6", "space_group": "Cmc2_1", "property": "relaxed structure and formation energy", "method": {"name": "r²SCAN+U+rVV10 (U = 2.3 eV on Co)", "program": "our DFT code", "known_error": "On oxides and halides with a U in our tests, it missed measured formation enthalpies by 0.03 eV per atom and volumes by 2% on average. Its competing phases and elements may have used any of our builds. Put on one zero, their energies agreed within 0.13 meV per atom in nine of ten, but about one magnetic run in fifty ended in another state."}, "notes": ["A learned potential took the relaxation's first steps, and DFT finished it. No distortion of lower symmetry was looked for, except any that an order of spins or orbitals brings, so the crystal may be unstable against one.", "The values with spin–orbit coupling rest on a further run, with no atom moved and the spins started along c. All the others leave it out. In our tests on six compounds, our DFT code and VASP differed by 0.01 eV per atom on average in the coupling's effect on the formation energy.", "The hull is built from a list of measured and predicted phases of these elements, in the same method. Most of those were relaxed by a learned potential and then loosely by DFT, which in a few left the potential's cell as it was.", "The energies of the metals with a U, and of O₂, F₂ and Cl₂, each have a shift that is fitted to measured formation enthalpies.", "The states at the Fermi level are averaged over about 0.1 eV.", "A label such as Tl1 counts that element's sites, in the structure's order.", "The formation energy is relative to hcp Tl, Co's fitted energy and solid Br₂.", "Our list of phases has no other structure of this formula, so none was compared.", "r²SCAN+U+rVV10 can choose the wrong magnetic order, or give one to a crystal that really has none."], "caution": "Some of these results are doubtful; see the notes after them.", "values": {"formation_energy_eV_per_atom": -0.709, "energy_above_hull_meV_per_atom": 99, "band_gap_eV": 0.0, "states_at_fermi_level_per_eV_per_atom": 0.59, "unenhanced_sommerfeld_coefficient_mJ_per_K2_per_mol_of_atoms": 1.38, "density_g_per_cm3": 5.68, "volume_Å3_per_atom": 33.66, "magnetic_order": "ferromagnetic", "kind_of_order_is_decided_in_this_method": false, "net_moment_μB_per_formula_unit": 2.34, "formation_energy_with_spin_orbit_eV_per_atom": -0.661, "band_gap_with_spin_orbit_eV": 0.0, "states_at_fermi_level_with_spin_orbit_per_eV_per_atom": 0.62, "dimensions_of_bonding": 3, "is_polar": true, "nearest_neighbours_Å": {"Co–Br": 2.4, "Tl–Br": 2.98}, "neighbours": {"Tl1": "7 Br at 3.25 to 3.50 Å", "Tl2": "7 Br at 2.98 to 3.39 Å", "Co": "4 Br (1 at 2.40, 2 at 2.41 and 1 at 2.42 Å) [CoBr₄ tetrahedron, angles 103 to 117°]", "Br1 and Br3": "1 Co at 2.40 to 2.41 Å and 3 Tl at 3.19 to 3.50 Å", "Br2": "1 Co at 2.42 Å and 4 Tl (2 at 3.33 and 2 at 3.39 Å)", "Br4": "4 Tl at 2.98 to 3.27 Å"}, "lowest_mixture_of_other_formulas": [{"formula": "Tl2Br3", "space_group": "C2/c", "share_of_atoms": 0.5, "formation_energy_eV_per_atom": -0.826, "structure_is_from": "the Materials Project"}, {"formula": "Tl3CoBr5", "space_group": "I4/mcm", "share_of_atoms": 0.3, "formation_energy_eV_per_atom": -0.864, "structure_is_by_analogy": true}, {"formula": "CoBr2", "space_group": "P-3m1", "share_of_atoms": 0.2, "formation_energy_eV_per_atom": -0.679, "structure_is_from": "the Materials Project"}], "energy_above_that_mixture_meV_per_atom": 99}, "structure": {"cell": {"a": 11.558, "b": 15.387, "c": 7.571}, "sites": [["Tl", "4a", 0, 0.1243, 0], ["Tl", "8b", 0.1891, 0.4012, 0.0305], ["Co", "4a", 0, 0.3134, 0.597], ["Br", "4a", 0, 0.2959, 0.2825], ["Br", "4a", 0, 0.4609, 0.7097], ["Br", "8b", 0.1732, 0.2517, 0.7225], ["Br", "8b", 0.1583, 0.0093, 0.2709]], "relaxed_in": "r²SCAN+U+rVV10 (U = 2.3 eV on Co)", "before_relaxation": {"source": "a calculated one from the Alexandria database", "space_group": "Cmc2_1", "cell": {"a": 12.568, "b": 15.979, "c": 7.858}, "sites": [["Tl", "4a", 0, 0.0971, 0], ["Tl", "8b", 0.1931, 0.4059, 0.0623], ["Co", "4a", 0, 0.3076, 0.6332], ["Br", "4a", 0, 0.2964, 0.3392], ["Br", "4a", 0, 0.448, 0.7245], ["Br", "8b", 0.1494, 0.2446, 0.7572], ["Br", "8b", 0.1612, 0.0216, 0.2848]]}}, "notes_on_the_results": {"notes": ["The crystal's relaxation moved far from the starting structure.", "Through its 7 Br, Tl1 shares edges with 8 Tl and 1 Co, and corners with 2 Tl and 1 Co. Through its 7 Br, Tl2 shares a face with 1 Tl, edges with 5 Tl and 1 Co, and corners with 5 Tl and 3 Co. Through its 4 Br, Co shares edges with 3 Tl, and corners with 7 Tl.", "The magnetic order is undecided, since the lowest states are too close to rank with confidence.", "Occupations of the d shells' natural orbitals, out of 1 for each spin, with U = 2.3 eV on Co: Co, majority 1.00 × 3, 0.99 × 2 and minority 0.99 × 2, 0.14, 0.12, 0.11.", "The electrons with a U may settle in several states, and this is the lowest that a search found in this cell.", "The crystal comes out as a metal with its U, which suits insulators: a U favours moments, and an order of charges or orbitals that would open a gap can be missed."]}, "run_times": {"relaxation_and_ground_state": ["The learned potential PET-OMat, first guess at the structure, which DFT may not use (20 atoms): 9 s on 4 vCPUs (AMD EPYC).", "Our DFT code, r²SCAN+U+rVV10 single point, 10 runs (spin-polarised): from 74 s (20 atoms, 48 k-points, light settings) to 4.9 min (40 atoms, 32 k-points, light settings) on 16 vCPUs (Intel Xeon), summing to 25 min.", "Our DFT code, r²SCAN+U+rVV10 single point (20 atoms, 8 k-points, spin-polarised, light settings): 45 s on 4 vCPUs (AMD EPYC).", "Our DFT code, r²SCAN+U+rVV10 search for the lowest filling of the orbitals, 2 runs (20 atoms, spin-polarised, light settings): 88 s (6 k-points) and 41 min (4 k-points) on 4 vCPUs (Intel Xeon).", "Our DFT code, r²SCAN+U+rVV10 relaxation, 4 runs (20 atoms, spin-polarised): from 2.0 min (24 k-points, 10 steps) to 15 min (175 k-points, 8 steps) on 16 vCPUs (Intel Xeon), summing to 35 min.", "Our DFT code, r²SCAN+U+rVV10 single point, 7 runs: from 13 s (20 atoms, 48 k-points, light settings) to 3.2 min (20 atoms, 48 k-points, spin-polarised, light settings) on 16 vCPUs (Intel Xeon), summing to 11 min.", "Our DFT code, r²SCAN+U+rVV10 single point (20 atoms, 8 k-points, spin-polarised, light settings): 24 s on 4 vCPUs (Intel Xeon).", "Our DFT code, r²SCAN+U+rVV10 relaxation (40 atoms, 126 k-points, spin-polarised, 3 steps): 17 min on 32 vCPUs (Intel Xeon).", "Our DFT code, r²SCAN+U+rVV10 single point with band energies, 2 runs (20 atoms, 252 k-points, spin-polarised): 83 s (bands at 12 k-points) and 2.5 min (bands at 70 k-points) on 16 vCPUs (Intel Xeon).", "Our DFT code, r²SCAN+U+rVV10 single point with density of states (20 atoms, 36 k-points, 288-point k-mesh for the density of states, spin-polarised): 49 s on 16 vCPUs (Intel Xeon).", "Our DFT code, r²SCAN+U+rVV10+SOC single point with density of states (20 atoms, 36 k-points, 288-point k-mesh for the density of states): 2.6 min on 16 vCPUs (Intel Xeon).", "Together these used 33 vCPU-hours."]}}